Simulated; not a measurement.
{"formula": "Mg2Ru5GeB2", "space_group": "P4/mbm", "property": "relaxed structure and formation energy", "method": {"name": "r²SCAN", "program": "dft", "known_error": "On alloys and other crystals with few anions or none in our tests, it missed measured formation enthalpies by 0.05 eV per atom and volumes by 1.5% on average. Its competing phases and elements may have used any of our builds. Put on one zero, their energies agreed within 0.13 meV per atom in nine of ten, but about one magnetic run in fifty ended in another state."}, "notes": ["A learned potential took the relaxation's first steps, and DFT finished it. No distortion of lower symmetry was looked for, except any that an order of spins or orbitals brings, so the crystal may be unstable against one.", "The hull is built from a list of measured and predicted phases of these elements, in the same method. Most of those were relaxed by a learned potential and then loosely by DFT, which in a few left the potential's cell as it was.", "In our tests the cohesive energies of 22 transition metals missed by 0.4 eV per atom on average, and a compound carries its elements' errors in proportion.", "The states at the Fermi level are averaged over about 0.1 eV.", "A label such as Ru1 counts that element's sites, in the structure's order.", "Our list of phases has no other structure of this formula, so none was compared."], "caution": "Some of these results are doubtful; see the notes after them.", "structure": {"cell": {"a": 9.305, "c": 2.936}, "sites": [["Mg", "4g", 0.1759, 0.6759, 0], ["Ru", "2c", 0, 0.5, 0.5], ["Ru", "8j", 0.0686, 0.2129, 0.5], ["Ge", "2a", 0, 0, 0], ["B", "4g", 0.3739, 0.8739, 0]], "relaxed_in": "r²SCAN", "before_relaxation": {"source": "a calculated one from the Alexandria database", "space_group": "P4/mbm", "cell": {"a": 9.415, "c": 2.939}, "sites": [["Mg", "4g", 0.1756, 0.6756, 0], ["Ru", "2c", 0, 0.5, 0.5], ["Ru", "8j", 0.0694, 0.2133, 0.5], ["Ge", "2a", 0, 0, 0], ["B", "4g", 0.3751, 0.8751, 0]]}}, "values": {"formation_energy_eV_per_atom": -0.267, "energy_above_hull_meV_per_atom": 56, "cohesive_energy_eV_per_atom": 5.38, "band_gap_eV": 0.0, "states_at_fermi_level_per_eV_per_atom": 0.68, "unenhanced_sommerfeld_coefficient_mJ_per_K2_per_mol_of_atoms": 1.59, "density_g_per_cm3": 8.47, "volume_Å3_per_atom": 12.71, "magnetic_order": "antiferromagnetic", "kind_of_order_is_decided_in_this_method": false, "net_moment_μB_per_formula_unit": 0.0, "dimensions_of_bonding": 3, "is_polar": false, "nearest_neighbours_Å": {"Ru–B": 2.17, "Ru–Ge": 2.55, "Mg–B": 2.61}, "neighbours": {"Mg": "3 B (1 at 2.61 and 2 at 2.85 Å), 10 Ru (2 at 2.74, 4 at 2.82 and 4 at 2.90 Å) and 2 Mg at 2.94 Å", "Ru1": "4 B at 2.22 Å, 4 Mg at 2.74 Å and 6 Ru (4 at 2.75 and 2 at 2.94 Å)", "Ru2": "2 B at 2.17 Å (85° apart), 2 Ge at 2.55 Å, 6 Ru (1 at 2.75, 1 at 2.88 and 4 at 2.94 Å) and 4 Mg (2 at 2.82 and 2 at 2.90 Å)", "Ge": "8 Ru at 2.55 Å and 2 Ge at 2.94 Å", "B": "6 Ru (4 at 2.17 and 2 at 2.22 Å) and 3 Mg (1 at 2.61 and 2 at 2.85 Å)"}, "shortest_distances_of_other_pairs_Å": {"Mg–Ge": 3.43}, "lowest_mixture_of_other_formulas": [{"formula": "Mg2Ru5B4", "space_group": "Pbam", "share_of_atoms": 0.55, "formation_energy_eV_per_atom": -0.385, "structure_is_from": "the Materials Project"}, {"formula": "MgRuGe", "space_group": "P4/nmm", "share_of_atoms": 0.3, "formation_energy_eV_per_atom": -0.371, "structure_is_from": "OQMD"}, {"formula": "Ru", "share_of_atoms": 0.15}], "energy_above_that_mixture_meV_per_atom": 56}, "notes_on_the_results": {"notes": ["The formation energy is relative to hcp Mg, hcp Ru, diamond Ge and α-rhombohedral B.", "The magnetic order is undecided, since the lowest states are too close to rank with confidence. DFT often gives a metal weak moments that the real one lacks, so this one's may not be real."]}, "run_times": {"relaxation_and_ground_state": ["The learned potential PET-MAD, first guess at the structure, which DFT may not use (20 atoms): 18 s on 4 vCPUs (AMD EPYC).", "r²SCAN single point, 5 runs (20 atoms): from 17 s (126 k-points, light settings) to 65 s (144 k-points, spin-polarised, light settings) on 4 vCPUs (Intel Xeon), summing to 3.7 min.", "r²SCAN single point, 72 runs: from 7 s (20 atoms, 360 k-points) to 2.0 min (20 atoms, 126 k-points, spin-polarised, light settings) on 16 vCPUs, summing to 44 min.", "r²SCAN relaxation, 8 runs: from 11 s (20 atoms, 360 k-points, 4 steps) to 4.9 min (20 atoms, 360 k-points, spin-polarised, 4 steps) on 16 vCPUs, summing to 11 min.", "r²SCAN single point, 7 runs (20 atoms, 126 k-points, spin-polarised, light settings): 42 s to 10 min each on 16 vCPUs, summing to 41 min.", "r²SCAN single point with band energies (40 atoms, 180 k-points, bands at 72 k-points, spin-polarised): 55 s on 16 vCPUs (AMD EPYC).", "Together these used 26 vCPU-hours."]}}